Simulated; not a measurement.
{"formula": "NaTl2UCl6", "space_group": "C2/m", "property": "relaxed structure and formation energy", "method": {"name": "r²SCAN+U (U = 1 eV on uranium)", "program": "dft", "known_error": "On oxides and halides of Ce and uranium in our tests, it missed measured formation enthalpies by 0.04 eV per atom on average."}, "notes": ["A learned potential took the relaxation's first steps, and DFT finished it. No distortion of lower symmetry was looked for, except any that an order of spins or orbitals brings, so the crystal may be unstable against one.", "The values with spin–orbit coupling rest on a further run, with no atom moved and the spins started along c. All the others leave it out.", "The hull is built from a list of measured and predicted phases of these elements, in the same method. Most of those were relaxed by a learned potential and then loosely by DFT, which in a few left the potential's cell as it was.", "The energies of the metals with a U, and of O₂, F₂ and Cl₂, each have a shift that is fitted to measured formation enthalpies.", "A label such as Cl1 counts that element's sites, in the structure's order.", "The formation energy is relative to bcc Na, hcp Tl, uranium's fitted energy and Cl₂'s fitted energy.", "Our list of phases has no other structure of this formula, so none was compared.", "The moments on uranium are the spins alone, without the orbital moment, which opposes the spin and is usually as large or larger. The real moments on uranium, and their order, may be quite different, or they may vanish.", "Uranium has no stable isotope, so this crystal is radioactive.", "The formation energy isn't corrected for spin–orbit coupling.", "In our tests on UO₂, CeO₂ and CeF₃, the gap in r²SCAN+U was about 1 to 3 eV too narrow (against the measured gaps in Chen and Kaltsoyannis, J. Phys. Chem. C 126, 11426, 2022; Lukens et al., Chemical Science, 2023; and Itoh et al., Journal of Luminescence, 2009).", "With spin–orbit coupling a gap in r²SCAN+U is usually too narrow, so it needn't be nearer the real one than the gap without.", "r²SCAN+U can choose the wrong magnetic order, or give one to a crystal that really has none."], "caution": "Some of these results are doubtful; see the notes after them.", "structure": {"cell": {"a": 13.043, "b": 7.536, "c": 7.696, "beta": 125.76}, "sites": [["Na", "2a", 0, 0, 0], ["Tl", "4i", 0.2543, 0, 0.7796], ["U", "2d", 0, 0.5, 0.5], ["Cl", "4i", 0.2509, 0, 0.3558], ["Cl", "8j", 0.0606, 0.2483, 0.808]], "relaxed_in": "r²SCAN+U (U = 1 eV on uranium)", "before_relaxation": {"source": "a calculated one from the Alexandria database", "space_group": "C2/m", "cell": {"a": 13.178, "b": 7.658, "c": 7.717, "beta": 125.57}, "sites": [["Na", "2a", 0, 0, 0], ["Tl", "4i", 0.2537, 0, 0.7816], ["U", "2d", 0, 0.5, 0.5], ["Cl", "4i", 0.2552, 0, 0.3608], ["Cl", "8j", 0.0598, 0.251, 0.804]]}}, "values": {"formation_energy_eV_per_atom": -1.795, "energy_above_hull_meV_per_atom": 38, "band_gap_eV": 1.51, "gap_is_direct": false, "least_direct_gap_eV": 1.55, "density_g_per_cm3": 4.77, "volume_Å3_per_atom": 30.69, "magnetic_order": "ferromagnetic", "kind_of_order_is_decided_in_this_method": false, "net_moment_μB_per_formula_unit": 3.0, "band_gap_with_spin_orbit_eV": 1.02, "dimensions_of_bonding": 3, "is_polar": false, "nearest_neighbours_Å": {"U–Cl": 2.75, "Na–Cl": 2.77, "Tl–Cl": 3.24}, "neighbours": {"Na": "6 Cl (4 at 2.77 and 2 at 2.78 Å) [NaCl₆ octahedron, angles 85 to 95°]", "Tl": "5 Cl (1 at 3.24 and 4 at 3.25 Å) [2 more Cl at 3.90 Å]", "U": "6 Cl (2 at 2.75 and 4 at 2.77 Å) [UCl₆ octahedron, angles 87 to 93°]", "Cl1": "1 U at 2.75 Å, 1 Na at 2.78 Å and 1 Tl at 3.24 Å", "Cl2": "1 U at 2.77 Å, 1 Na at 2.77 Å and 2 Tl at 3.25 Å"}, "lowest_mixture_of_other_formulas": [{"formula": "Tl2UCl5", "space_group": "Pnma", "share_of_atoms": 0.8, "formation_energy_eV_per_atom": -1.771, "structure_is_from": "Alexandria"}, {"formula": "NaCl", "space_group": "Fm-3m", "share_of_atoms": 0.2, "formation_energy_eV_per_atom": -2.086, "structure_is_from": "the Materials Project"}], "energy_above_that_mixture_meV_per_atom": 38}, "notes_on_the_results": {"notes": ["Through its 6 Cl, Na shares edges with 2 Tl, and corners with 6 Tl and 6 U. Through its 5 Cl, Tl shares edges with 1 Na, 2 Tl and 1 U, and corners with 3 Na and 3 U. Through its 6 Cl, U shares edges with 2 Tl, and corners with 6 Na and 6 Tl.", "The magnetic order is undecided, since the lowest states are too close to rank with confidence. The spins lie 7.5 Å or more apart and hardly couple, so they would be paramagnetic at all but the lowest temperatures.", "Occupations of the f shells' natural orbitals, out of 1 for each spin, with U = 1 eV on uranium: U, majority 1.00 × 3, 0.05 × 2, 0.04, 0.00 and minority 0.04 × 2, 0.03, 0.01 × 3, 0.00. These 5f orbitals are found without spin–orbit coupling, which would mix them, so the real states are combinations of them.", "The electrons with a U may settle in several states, and this is the lowest that a search found in this cell.", "The band gap is indirect, from a point near k = (0, 0.41, 0) to the zone-boundary point k = (1, 0, 0). Both edges of the gap belong to the majority spin. The least direct gap within one spin lies at the zone-boundary point k = (1, 0, 0). Here k is in the reciprocal axes of the conventional cell."]}, "run_times": {"relaxation_and_ground_state": ["The learned potential PET-OMat, first guess at the structure, which DFT may not use (10 atoms): 7 s on 4 vCPUs (AMD EPYC).", "r²SCAN+U single point, 13 runs: from 19 s (10 atoms, 3×3×3 k-mesh, light settings) to 1.8 min (10 atoms, 3×3×3 k-mesh, spin-polarised) on 4 vCPUs (Intel Xeon), summing to 9.5 min.", "r²SCAN+U single point (20 atoms, 24 k-points, spin-polarised, light settings): 28 s on 16 vCPUs (Intel Xeon).", "r²SCAN+U search for the lowest filling of the orbitals, 2 runs (10 atoms, 2×2×2 k-mesh, spin-polarised, light settings): 20 s to 2.1 min each on 4 vCPUs (Intel Xeon).", "r²SCAN+U relaxation, 4 runs (spin-polarised): from 73 s (10 atoms, 5×5×5 k-mesh, 2 steps) to 1.9 min (20 atoms, 64 k-points, 2 steps) on 16 vCPUs (Intel Xeon), summing to 6.5 min.", "r²SCAN+U single point with band energies, 2 runs (10 atoms, 128 k-points, spin-polarised): 36 s (bands at 77 k-points) and 42 s (bands at 14 k-points) on 16 vCPUs.", "r²SCAN+U single point with band energies (10 atoms, 24 k-points, bands at 14 k-points, spin-polarised): 35 s on 4 vCPUs (Intel Xeon).", "r²SCAN+U+SOC single point with band energies, 2 runs (10 atoms, 24 k-points): 64 s (bands at 14 k-points) and 4.7 min (with a search for the band edges over many further k-points) on 16 vCPUs (Intel Xeon).", "Together these used 4.6 vCPU-hours."]}}